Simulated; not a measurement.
{"formula": "Ba3SrTi4O12", "space_group": "I4mm", "property": "large polarons", "method": {"name": "r²SCAN, by Fröhlich's model and Feynman's solution of it, from the band masses, the Born charges and the vibrations at Γ", "program": "dft", "known_error": "In our tests on six simple semiconductors and halides, the electrons' coupling lay within 20% of the value that follows from measurements in five (listed by Devreese, arXiv:cond-mat/0004497) and was half of it in CuCl (whose measured phonon we took from memory), and holes, edges of d or f bands and compounds of Pb, Bi or Po weren't tested."}, "notes": ["Masses are in electron masses, at the polar phonons' energy from each band edge, and α is the Fröhlich coupling. The model leaves out short-range forces, which can trap a carrier whatever its α.", "The remaining notes are on the crystal's structure and ground state.", "The gap in r²SCAN is typically 20 to 30% too narrow, by our tests."], "caution": "Some of these results are doubtful; see the notes after them.", "values": {"electron_frohlich_coupling": null, "electron_polaron_binding_meV": null, "electron_polaron_mass_m_e": null, "hole_frohlich_coupling": null, "hole_polaron_binding_meV": null, "hole_polaron_mass_m_e": null, "mean_longitudinal_polar_phonon_meV": null}, "structure": {"cell": {"a": 7.912, "c": 8.123}, "sites": [["Ba", "2a", 0, 0, 0], ["Ba", "4b", 0, 0.5, 0.0006], ["Sr", "2a", 0, 0, 0.5089], ["Ti", "8c", 0.2492, 0.2492, 0.2591], ["O", "8c", 0.2466, 0.2466, 0.4848], ["O", "8d", 0.2476, 0, 0.7399], ["O", "8d", 0.2492, 0, 0.2408]], "relaxed_in": "r²SCAN", "starting_structure": "an ordered model of a disordered alloy, made by putting other elements into a structure from the Materials Project or the Crystallography Open Database and relaxing it with the learned potential PET-OMat"}, "ground_state": {"method": "r²SCAN", "program": "dft", "energy_above_hull_meV_per_atom": 6, "magnetic_order": "none"}, "notes_on_the_results": {"notes": ["A vibration at Γ is imaginary, at 106i cm⁻¹, so the crystal would distort. That vibration's kinetic energy is 55% O and 44% Ti.", "ε∞ is 5.47. What follows is for the undistorted crystal, and leaves out any vibration that stays imaginary with the long wave's own field. By the others, 1/ε∞ − 1/ε₀, as a mean over directions, is 0.196. The longitudinal polar modes that screen most lie between 30 and 91 meV. One mean stands for them only roughly. Of all this, only ε∞ counts as a value.", "Electrons: the conductivity mass is 0.70, and α uses ⟨√m⟩² = 0.87. Summed over the polar modes, α is 3.13, and with a mean phonon of 58 meV the length √(ħ/2mω) is 8.7 Å. The polaron is bound by 188 meV, and its mass is 1.7. With the band's anisotropy, the coupling is taken to add to the polaron's mass as α = 3.93 would in a round band. By direction and band, the masses run from about 0.46 to 5.3 or more, so one mass stands for them only roughly. None of these numbers for the electrons counts as a value, since the crystal would distort.", "Holes: the conductivity mass is 1.4, and α uses ⟨√m⟩² = 1.7. Summed over the polar modes, α is 4.51, and with a mean phonon of 57 meV the length √(ħ/2mω) is 6.2 Å. The polaron is bound by 273 meV, and its mass is 11. With the band's anisotropy, the coupling is taken to add to the polaron's mass as α = 6.19 would in a round band. By direction and band, the masses run from about 0.86 to 15 or more, so one mass stands for them only roughly. The polaron's mass is unsure, since at so strong a coupling it rises steeply with any error in α, and the carrier may trap itself. None of these numbers for the holes counts as a value, since the crystal would distort."]}, "run_times": {"this_property": ["r²SCAN DFPT Γ-point phonons, permittivity and Born charges with their ground state (20 atoms, 4×4×4 k-mesh, 4×4×4 k-mesh for the density and further k-points of its own for the field's response): 53 s on 16 vCPUs (AMD EPYC).", "r²SCAN single point with band energies, 2 runs (20 atoms, 32 k-points, bands at 49 k-points): 11 s each on 16 vCPUs (AMD EPYC).", "Together these used 20 vCPU-minutes."]}}